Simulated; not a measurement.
{"formula": "WSb2O6", "space_group": "P-1", "property": "self-trapping of a carrier as a small polaron", "of": {"carrier": "electron"}, "method": {"name": "r²SCAN supercell at one k-point, searched from several distortions in PBEsol, with the carrier's self-interaction avoided by taking its energy from an orbital of the distorted, neutral cell and its forces from a run with a twentieth of it", "program": "VASP 6.6.1, with our DFT code for the permittivities", "known_error": "In 34 cases in oxides and halides, of which only three were free holes, it agreed with measurement on whether a carrier traps itself."}, "notes": ["A starting distortion around a single atom was calculated for W, and for no other element.", "Only a few of the crystal's bonds and sites were distorted, so a trap elsewhere isn't ruled out.", "The values leave out spin–orbit coupling.", "The remaining notes are on the crystal's structure and ground state.", "The gap in r²SCAN is typically 20 to 30% too narrow, by our tests."], "values": {"trapping_energy_eV": 0.0}, "structure": {"cell": {"a": 7.471, "b": 7.501, "c": 10.252, "alpha": 70.81, "beta": 71.17, "gamma": 83.31}, "sites": [["W", "2i", 0.2277, 0.2714, 0.0107], ["W", "2i", 0.2681, 0.7734, -0.0002], ["Sb", "2i", 0.0683, 0.1255, 0.671], ["Sb", "2i", 0.1279, 0.5683, 0.6682], ["Sb", "2i", 0.3787, 0.9235, 0.3335], ["Sb", "2i", 0.425, 0.374, 0.3319], ["O", "2i", 0.0246, 0.7439, 0.9432], ["O", "2i", 0.0895, 0.7337, 0.1866], ["O", "2i", 0.1241, 0.8023, 0.434], ["O", "2i", 0.1942, 0.3774, 0.5635], ["O", "2i", 0.2424, 0.0895, 0.1852], ["O", "2i", 0.2504, 0.4747, 0.0599], ["O", "2i", 0.2453, 0.0253, 0.9435], ["O", "2i", 0.2659, 0.4031, 0.813], ["O", "2i", 0.3079, 0.1173, 0.4354], ["O", "2i", 0.3833, 0.69, 0.5626], ["O", "2i", 0.4011, 0.7576, 0.8147], ["O", "2i", 0.4749, 0.7541, 0.0577]], "relaxed_in": "r²SCAN", "starting_structure": "a calculated one from the Materials Cloud three-dimensional crystals database, as copied in the data set Massive Atomic Diversity"}, "ground_state": {"method": "r²SCAN", "program": "our DFT code", "energy_above_hull_meV_per_atom": 0, "magnetic_order": "none"}, "notes_on_the_results": {"notes": ["The supercell has 72 atoms, and its images lie 10.0 Å apart. In that cell, at one mean-value k-point, away from Γ, VASP relaxed three starting distortions with PBEsol, in which none bound the electron, and then the likeliest of them with r²SCAN. In r²SCAN, at that k-point, the undistorted cell's lowest empty orbital is 80% on W and 19% on O, counting only what lies within spheres about the atoms, which would miss much of it if it is s-like.", "No self-trapped electron was found. From the likeliest starting structure it spread too far to count as localised in both functionals, even when the forces that it exerts on the atoms were artificially increased. So the trapping energy is given as 0. A large polaron, wider than the cell, isn't ruled out."]}, "run_times": {"this_property": ["Our DFT code, r²SCAN single point (36 atoms, 18 k-points): 23 s on 4 vCPUs (Intel Xeon 6975P-C).", "Our DFT code, r²SCAN DFPT Γ-point phonons, permittivity and Born charges with their ground state (36 atoms, 40 k-points, further k-points of its own for the field's response): 6.6 min on 16 vCPUs (AMD EPYC).", "Our DFT code, r²SCAN DFPT Γ-point phonons with their ground state (36 atoms, 140 k-points): 23 min on 16 vCPUs (AMD EPYC).", "pydefect, finite-size charge corrections: 3 s on 4 vCPUs (AMD EPYC)."]}}